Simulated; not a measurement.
{"property": "adsorption energy", "adsorbate": "CoCp(CO)2", "adsorbate_name": "dicarbonyl(cyclopentadienyl)cobalt", "adsorbate_formula": "C7H5CoO2", "surface": "TiN(111), with a full layer of O in the places of the next N", "series": ["Adsorption of CoCp(CO)2 on TiN(111), changing how the surface is ended"], "definition": "The energy of the slab with one adsorbate, less those of the relaxed clean slab and the free adsorbate, so that a negative one means binding. It has no zero-point, thermal or spin–orbit term.", "method": "Plane-wave PAW DFT, with a dipole correction and Gaussian smearing of 0.2 eV, extrapolated to none. r²SCAN+rVV10 relaxed the slabs at a cutoff of 570 eV with a shifted 2×2 mesh, and their energies are single points with a shifted 3×3 mesh. rev-vdW-DF2 and vdW-DF2 each relaxed the lowest structure and its references again, with no search of its own (so a looser form may be lower in it) and with the slab scaled to its own lattice, at 510 eV (570 for vdW-DF2). The free adsorbate is in a box, at Γ with 0.01 eV of smearing, relaxed from a conformer that the learned potential OrbMol chose. The DFT code's cutoffs are the middle of a smooth edge, and its single points have its search for lower electronic states. The slab's runs have no spin, and that with the adsorbate was tested for a magnetic state.", "slab": "The slab was cut from the bulk crystal, with 7 atomic layers, of which 4 are Ti. The lowest 3 are held at the bulk's places. A held layer of O covers its back. Its cell has 48 Ti, 36 N and 24 O, and one adsorbate on one side, which is 1.08 per nm².", "search": "The learned potential PET-MAD with D3 and another learned potential proposed poses from 240 starts and 48 further moves. DFT took a few steps in 14 trials, and went on to relax 4. The search was for the whole molecule, and didn't look for its reactions, whose products may lie much lower. A further search with PET-MAD, from 80 more starts, let the molecule's ligands slip on its metal, and DFT's trials include its best whole poses. Starts were put in contact, so a barrier may lie between the gas and a structure here.", "known_errors": "This sort of face wasn't checked against measurements. On others r²SCAN+rVV10 mostly bound small adsorbates too strongly, with mean errors of 23% for atoms, radicals and CO on bare metals, 31% for other molecules there and 41% on bare conducting compounds. Against the RPA on its own structures, on Cu, Ru, Mo and TiN, r²SCAN+rVV10 bound molecules more strongly by 0.42 eV on average (44%, in 38 cases), and atoms and radicals by 0.45 eV (12%, in 17). rev-vdW-DF2 did so by 21% and 13%. In 70 random cases, two searches that were at least as thorough as this one differed by over 0.05 eV in five (by up to 1.2 eV, or about 50%), and in a sixth only one of them found a minimum with the molecule whole. So a lower structure is missed in a few per cent or more. In 25 cases, 1.3 to 2 times the area moved the energy by 0.02 eV on average (1%), and 0.19 at most. On ten metallic faces two more held layers moved CO's and O's energies by 0.06 eV on average (2%), and by 0.13 at most.", "notes": ["The full, ordered layer is an idealised ending."], "adsorption_energy_eV": {"r²SCAN+rVV10": -0.63, "rev-vdW-DF2": -0.53, "vdW-DF2": -0.58}, "agreement": "The 3 functionals agree on the sign. They span 0.10 eV, or 16% of r²SCAN+rVV10's value.", "log10_of_the_desorption_rate_per_s": {"about": "Only an estimate, which takes the binding energy for the barrier. Its prefactor of 1e16 per second is assumed, and could be off by two or three powers of ten. Each 0.1 eV of error in the energy is about another, and r²SCAN+rVV10 mostly binds too strongly, so the true rate is probably higher, and may lie outside the range. A reaction may come first.", "150 °C": {"r²SCAN+rVV10": 8, "range_over_the_functionals": [8, 10]}, "300 °C": {"r²SCAN+rVV10": 10, "range_over_the_functionals": [10, 11]}}, "in_r²SCAN+rVV10": {"geometry": {"about": "A bond here is a distance within 0.4 Å of the sum of two covalent radii, or 0.3 Å with H.", "binding": "No atom of it is within bonding distance of the surface, and it has no ordinary hydrogen bond.", "pair_that_comes_nearest_to_a_bond_ang": {"adsorbate O to surface Ti": 3.6}, "height_of_its_lowest_O_over_the_outermost_O_ang": 2.66, "largest_move_in_the_slab_but_for_H_ang": {"Ti": 0.02}, "shortest_distance_to_its_periodic_images_ang": 5.08}, "parts_of_the_energy_eV": {"straining_the_slab": 0.01, "straining_the_adsorbate": 0.01, "between_its_periodic_images_without_the_slab": -0.02, "joining_the_two_in_those_shapes": -0.63}, "rVV10's_term_within_the_whole_eV": -0.47, "bader_charges_e": {"net_on_the_adsorbate's_atoms": 0.13}, "dipole_of_the_free_adsorbate_debye": 3.1, "work_function_clean_and_covered_eV": [5.64, 4.76], "d_band_centre_of_the_clean_site_from_the_fermi_level_eV": {"Ti": 0.69}, "structure": {"about": "In Å, from the slab's nearest atom, with z along the outward normal.", "cell_ang": [[10.347, 0.0, 0.0], [-5.174, 8.961, 0.0], [0.0, 0.0, 30.0]], "adsorbate": ["Co -3.50 -1.02 3.27", "C -2.50 -1.50 5.04", "C -2.81 -2.66 4.29", "C -2.14 -2.59 3.02", "C -1.46 -1.36 2.96", "C -1.70 -0.67 4.20", "H -2.85 -1.26 6.03", "H -3.44 -3.48 4.61", "H -2.20 -3.33 2.24", "H -0.88 -0.99 2.14", "H -1.32 0.31 4.45", "C -5.09 -1.58 2.92", "O -6.16 -1.95 2.72", "C -3.89 0.62 2.88", "O -4.17 1.71 2.66"], "nearest_atoms_of_the_slab": ["O 0.00 0.00 0.00", "O -2.58 -4.47 0.00", "O -2.58 -1.49 -0.02", "O 0.00 -2.98 0.00", "O -5.17 -2.98 -0.01", "O -2.58 1.49 -0.01", "O -5.17 3.00 -0.01", "O -7.76 -1.49 -0.01", "O -5.17 0.00 0.00", "Ti -1.72 -2.97 -0.96", "Ti -1.72 0.02 -0.95", "Ti 0.87 -1.48 -0.94", "Ti -4.30 1.51 -0.93", "Ti -6.88 -2.97 -0.93"]}}, "as_the_other_functionals_relaxed_it": {"rev-vdW-DF2": {"lattice_longer_by_percent": 0.1, "distance_from_its_H_to_Ti_ang": 3.33}, "vdW-DF2": {"lattice_longer_by_percent": 2.5, "distance_from_its_Co_to_Ti_ang": 4.33, "note": "Relaxed again without the adsorbate, its slab ended 0.02 eV below its first form in this functional, and its energies count from that lower one."}}, "orbital_levels_from_the_vacuum_eV": {"about": "An empty level within 1.2 eV of the vacuum is left out.", "r²SCAN+rVV10": {"free_adsorbate": {"highest_filled": -5.24, "lowest_empty": -2.22}}}, "runs_below": "They are those on the slab with its adsorbate, and any that ran out of memory. The references' had like inputs, and are left out with their warnings. The first steps were stopped after six on purpose, which the DFT code can call a failure.", "run_times": ["relaxations with a learned potential, and not DFT (123 atoms): 32 s on one shared H100.", "search for poses with the learned potential PET-MAD-S 1.6.0 and D3, 2 runs (123 atoms): 1,100 to 1,458 s each on 16 vCPUs (AMD EPYC).", "r²SCAN+rVV10 first steps from several poses in the DFT code, 4 runs (123 atoms): 386 to 1,698 s each on 8 vCPUs (AMD EPYC, Intel Xeon).", "r²SCAN+rVV10 relaxation, 5 runs (123 atoms): 100 to 2,445 s each on 8 vCPUs (AMD EPYC, Intel Xeon).", "r²SCAN+rVV10 single point (123 atoms): 1,259 s on 16 vCPUs (AMD EPYC).", "r²SCAN+rVV10 single point, 2 runs (123 atoms): 525 to 926 s each on 8 vCPUs (AMD EPYC, Intel Xeon).", "run in the DFT code that needed more memory: 558 s on 8 vCPUs (AMD EPYC).", "rev-vdW-DF2 relaxation (123 atoms): 891 s on 8 vCPUs (AMD EPYC).", "rev-vdW-DF2 single point (123 atoms): 133 s on 8 vCPUs (AMD EPYC).", "vdW-DF2 relaxation (123 atoms): 1,249 s on 8 vCPUs (Intel Xeon).", "vdW-DF2 single point (123 atoms): 302 s on 8 vCPUs (Intel Xeon)."]}